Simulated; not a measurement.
{"title": "On Ru(0001) with an adatom, one Ru atom takes 3 hfac", "sort": "ligands on a metal's adatom", "process": "A model of a step in thermal atomic layer etching. Materials and reagents are varied systematically, so this pair needn't be a known or workable etch.", "surface": "Ru(0001) with an adatom. The reacting atom is the added Ru. It starts with 3 Ru as neighbours.", "notation": "Each energy is that of its equation's right side less the left, so it's negative where energy is released. What isn't in square brackets is a gas. hfac is hexafluoroacetylacetonate.", "series": [{"series": "On metals with an adatom, a metal atom takes 3 hfac", "what_changes": "the surface", "here": "Ru(0001) with an adatom"}, {"series": "On Ru(0001) with an adatom, one Ru atom takes 3 of an anionic ligand", "what_changes": "the ligand", "here": "hfac"}, {"series": "On Ru(0001) with an adatom, one Ru atom takes one hfac after another", "what_changes": "their number", "here": 3}], "method": {"slab": "The slab was cut from the crystal at r²SCAN+rVV10's lattice, with 3 atomic layers, of which the lowest is held at the bulk's places. One further atom sits where the crystal would go on. For this record DFT relaxed all but the 25 held atoms of the slab's 76 (Ru₇₆), in a periodic cell of 13.49 by 13.49 Å at 60° (1.57 nm²) that is 25 Å high.", "dft": "Plane-wave PAW DFT in our DFT code, with a cutoff of 570 eV (around which the plane waves fade out), a 3×3 mesh of k-points centred on Γ, Gaussian smearing of 0.1 eV and a dipole correction. Each gas is one molecule in a box, at the same cutoff. Structures were converged on r²SCAN+rVV10's own forces, to 0.03 eV/Å unless a doubt says otherwise, by our optimiser, in which a learned potential only chooses the next point. Each energy is then a single point with a search for lower electronic states, magnetic ones included. The values in rev-vdW-DF2 and RPBE are such single points on r²SCAN+rVV10's structures, and not those methods' own minima or saddles. RPBE has no dispersion term, so can put a state that dispersion binds, as it does a large adsorbed molecule, far too high.", "search": "Each changed surface was searched with the potential PET-MAD-S 1.6, learned from r²SCAN without spin, with D3(BJ) added, in 144 to 384 relaxations from random starts, short hot dynamics and ligands placed anew. The lowest forms were then annealed and ranked again by a second learned potential, for further starts. Only forms in which every ligand is whole and bonded to the reacting atom, and no other metal atom has moved by over 1.6 Å, were counted. Each ligand also had to be no more than 0.3 Å further from the adatom than from the terrace. More starts were then made from these states' forms and their relatives' (with other ligands, or more or fewer, on this slab or a like one), and most were first relaxed and ranked with a second learned potential. Such a start led DFT to the given form of [the surface with 3 hfac on its Ru atom]. This record's counts and times leave out that ranking, and the starts that weren't kept. Molecules' shapes and spins were searched with the learned potential OrbMol-v2. DFT relaxed the lowest one or few of each, and its own lowest is given. A lower form may exist.", "crystal": "The bulk crystal is Ru in the space group P6_3/mmc, relaxed in r²SCAN+rVV10, with a 20×20×11 mesh of k-points."}, "known_errors": ["This sort of step hasn't been checked against measurements on surfaces.", "A search with twice the effort and another seed led DFT to a form of one of the changed surfaces over 0.1 eV lower in 11 of 46 repeated cases (by up to 1.33 eV). Those repeats were made without any deeper search. On halides, slabs with 1.5 to 2.1 times the atoms changed 12 cases' energies by 0.076 eV on average (2.1% of their mean size), and by at most 0.22. VASP, on the same structures and where it found the same total moments, changed 26 cases' energies by 0.035 eV on average (1.3% of their mean size), and by at most 0.18. A finer k-mesh changed 24 cases' energies by 0.007 eV on average (0.2% of their mean size), and by at most 0.08.", "Molecules and crystals passed our check of the changes between like cases, against measured or tabulated enthalpies, which include the vibrations that these energies lack. r²SCAN+rVV10's mean errors, with their shares of the enthalpies' mean size, were 0.17 eV (5%) for 19 sublimations of halides, 0.10 eV (9%) for 13 gaseous dimers and adducts, 0.31 eV (33%) for 9 gas reactions that each exchange two to four F for Cl (half of it from InF₃ alone) and 0.33 eV (35%) for 4 reactions that form gaseous acetylacetonates. In the first two groups its values mostly lie above the enthalpies. On r²SCAN+rVV10's structures the four shares were 4, 8, 50 and 52% in HSE06-D3(BJ); 11, 10, 39 and 46% in rev-vdW-DF2; 43, 42, 41 and 53% in RPBE; 4, 5, 35 and 24% in ωB97M-V.", "Energies are electronic ones, extrapolated to no smearing, with no zero-point, thermal or entropy terms and no spin–orbit coupling. They hold for this slab and coverage, and the slab's size wasn't varied for this case.", "These are differences between minima. No barrier was calculated, nor any decomposition of the ligands, and each gas is the one written molecule, though some would condense or form larger ones."], "doubts": ["Some of these results are doubtful; see the notes after them."], "values": [{"quantity": "energy to take up the last ligand from its acid", "definition": "[the surface with 2 hfac on its Ru atom] + Hhfac → [the surface with 3 hfac on its Ru atom] + 0.5 H₂", "eV": {"r²SCAN+rVV10": -1.61, "rev-vdW-DF2": -1.17, "RPBE": 0.42}, "agreement": "The 2 methods with dispersion agree on the sign, and span 0.44 eV, or 27% of r²SCAN+rVV10's value. RPBE, without dispersion, has the opposite sign to r²SCAN+rVV10."}, {"quantity": "energy for the atom to leave with its ligands", "definition": "[the surface with 3 hfac on its Ru atom] → [the surface without its Ru atom] + Ru(hfac)₃", "eV": {"r²SCAN+rVV10": 5.69, "rev-vdW-DF2": 4.44, "RPBE": -1.07}, "agreement": "The 2 methods with dispersion agree on the sign, and span 1.25 eV, or 22% of r²SCAN+rVV10's value. RPBE, without dispersion, has the opposite sign to r²SCAN+rVV10."}, {"quantity": "energy of the whole removal from this site", "definition": "[the starting surface] + 3 Hhfac → [the surface without its Ru atom] + Ru(hfac)₃ + 1.5 H₂", "eV": {"r²SCAN+rVV10": -1.33, "rev-vdW-DF2": -1.01, "RPBE": -0.31}, "agreement": "The 2 methods with dispersion agree on the sign, and span 0.32 eV, or 24% of r²SCAN+rVV10's value. RPBE, without dispersion, has the same sign as r²SCAN+rVV10."}, {"quantity": "energy of the whole removal from the bulk crystal", "definition": "[one Ru atom's share of the bulk crystal] + 3 Hhfac → Ru(hfac)₃ + 1.5 H₂", "eV": {"r²SCAN+rVV10": 0.41, "rev-vdW-DF2": 0.72, "RPBE": 1.28}, "agreement": "The 2 methods with dispersion agree on the sign, and span 0.31 eV, or 76% of r²SCAN+rVV10's value. RPBE, without dispersion, has the same sign as r²SCAN+rVV10."}], "notes": ["In the surface with 2 hfac on its Ru atom one hfac has a Bader charge of -1.6, so the surface has reduced it, and it's no longer a plain singly charged anion.", "In the surface with 3 hfac on its Ru atom one hfac has a Bader charge of -1.6, so the surface has reduced it, and it's no longer a plain singly charged anion.", "In rev-vdW-DF2 the atoms' moments differ much from r²SCAN+rVV10's in the starting surface.", "In RPBE the atoms' moments differ much from r²SCAN+rVV10's in the starting surface."], "states": {"about": "All of these are r²SCAN+rVV10's, unless a key names another method. An atom's number is its place in the cell, and a bonded neighbour is any atom within about 1.3 times the sum of the covalent radii. Atoms' moments are Hirshfeld's. Where a molecule has no bound empty level, its LUMO is a state of its box. A d band's centre is taken from 10 eV below the Fermi level to 5 eV above. The dipole is the whole cell's, and is positive where its positive end is on top. Numbers differ from state to state. Positions are those of the reacting atom, its ligands and their bonded neighbours, or of the atoms around a vacancy, with the vacuum along +z.", "each": [{"state": "the starting surface", "formula": "Ru₇₆", "bonded_neighbours_Å": {"Ru76": "Ru69 2.41, Ru64 2.41, Ru68 2.41"}, "bonds_that_tie_it_to_the_surface_Å": {"Ru76": [2.41, 2.41, 2.41]}, "bader_charges_e": {"Ru76": 0.0}, "moments_muB": {"cell": 2.05, "Ru76": 1.57}, "work_function_eV": 4.77, "d_band_centres_from_the_fermi_level_eV": {"Ru76": -1.47}, "dipole_e_Å": 0.26, "positions_Å": "Ru64 10.79 4.57 10.15; Ru68 9.35 7.06 10.15; Ru69 12.23 7.06 10.15; Ru76 10.79 6.23 11.90"}, {"state": "the surface with 2 hfac on its Ru atom", "formula": "Ru₇₆C₁₀H₂O₄F₁₂", "other_starts_relaxed_by_dft_lie_higher_by_eV": [0.0, 0.0, 0.05], "bonded_neighbours_Å": {"Ru76": "O91 2.04, O77 2.05, O103 2.08, O89 2.08, Ru64 2.53, Ru68 2.56, Ru69 3.11"}, "bonds_that_tie_it_to_the_surface_Å": {"Ru76": [2.53, 2.56, 3.11]}, "ligands'_bonds_to_metal_atoms_Å": ["hfac: O77–Ru63 2.24, O77–Ru76 2.05, C78–Ru67 2.22, C83–Ru67 2.30, C84–Ru72 2.18, O89–Ru68 2.13, O89–Ru76 2.08", "hfac: O91–Ru69 2.24, O91–Ru76 2.04, C92–Ru65 2.23, C97–Ru65 2.27, C98–Ru60 2.18, O103–Ru64 2.13, O103–Ru76 2.08"], "rise_from_its_starting_place_Å": 0.3, "bader_charges_e": {"Ru76": 1.03, "O77": -1.08, "O89": -1.06, "O91": -1.09, "O103": -1.06, "sum over the ligands": -3.19}, "moments_muB": {"cell": 1.26, "Ru76": 0.87, "O77": 0.04, "O89": 0.01, "O91": 0.04, "O103": 0.01}, "work_function_eV": 5.1, "d_band_centres_from_the_fermi_level_eV": {"Ru76": -1.36}, "dipole_e_Å": 0.02}, {"state": "the surface with 3 hfac on its Ru atom", "formula": "Ru₇₆C₁₅H₃O₆F₁₈", "other_starts_relaxed_by_dft_lie_higher_by_eV": [0.17, 0.17, 0.3, 0.49], "bonded_neighbours_Å": {"Ru76": "O77 2.03, O91 2.03, O103 2.05, O89 2.08, O105 2.17, Ru74 2.59, Ru73 2.62, Ru69 3.12"}, "bonds_that_tie_it_to_the_surface_Å": {"Ru76": [2.59, 2.62, 3.12]}, "ligands'_bonds_to_metal_atoms_Å": ["hfac: O77–Ru76 2.03, O89–Ru53 2.33, O89–Ru76 2.08", "hfac: O91–Ru74 2.09, O91–Ru76 2.03, C92–Ru75 2.18, C97–Ru70 2.24, C98–Ru70 2.24, O103–Ru69 2.16, O103–Ru76 2.05", "hfac: O105–Ru73 2.12, O105–Ru76 2.17, C106–Ru72 2.18, C112–Ru67 2.15, O117–Ru63 2.24, O117–Ru68 2.16"], "rise_from_its_starting_place_Å": 0.41, "bader_charges_e": {"Ru76": 1.18, "O77": -1.11, "O89": -1.16, "O91": -1.05, "O103": -1.07, "O105": -1.08, "O117": -1.05, "sum over the ligands": -3.85}, "work_function_eV": 5.07, "d_band_centres_from_the_fermi_level_eV": {"Ru76": -1.2}, "dipole_e_Å": 0.06, "positions_Å": "Ru53 12.12 11.70 10.13; Ru63 8.12 4.71 10.12; Ru67 6.74 7.03 10.13; Ru68 9.45 6.94 10.07; Ru69 12.20 6.99 10.13; Ru70 14.87 6.94 10.20; Ru72 8.09 9.37 10.17; Ru73 10.74 9.33 10.15; Ru74 13.54 9.46 10.09; Ru75 16.16 9.32 10.14; Ru76 12.23 9.23 12.30; O77 12.42 9.03 14.31; C78 12.46 10.01 15.10; C79 12.62 9.58 16.57; F80 11.47 9.03 17.00; F81 13.58 8.68 16.70; F82 12.90 10.62 17.37; C83 12.38 11.37 14.80; C84 12.20 11.91 13.54; C85 12.22 13.43 13.43; F86 13.31 13.83 12.71; F87 12.28 14.05 14.59; F88 11.12 13.89 12.78; O89 12.01 11.29 12.43; H90 12.49 12.06 15.62; O91 14.15 9.86 12.04; C92 15.35 9.15 12.16; C93 16.17 9.77 13.27; F94 16.36 11.09 13.09; F95 17.38 9.19 13.39; F96 15.55 9.64 14.47; C97 15.21 7.69 12.28; C98 14.03 6.88 12.27; C99 14.15 5.60 13.08; F100 13.31 4.62 12.58; F101 13.77 5.80 14.34; F102 15.38 5.07 13.10; O103 12.72 7.23 12.21; H104 16.07 7.20 12.72; O105 10.15 8.67 12.07; C106 8.84 9.12 12.20; C107 8.73 10.32 13.12; F108 9.37 11.43 12.61; F109 7.47 10.70 13.36; F110 9.33 10.09 14.29; C111 7.70 8.23 12.25; C112 7.57 6.79 12.10; C113 6.65 6.16 13.13; F114 6.29 4.90 12.80; F115 5.51 6.86 13.30; F116 7.25 6.08 14.33; O117 8.69 6.01 11.86; H118 6.83 8.68 12.71"}, {"state": "Hhfac", "formula": "C₅H₂O₂F₆", "bonded_neighbours_Å": {"H1": "O14 1.01"}, "bader_charges_e": {"H1": 0.65, "O14": -1.16}}, {"state": "H₂", "formula": "H₂", "bonded_neighbours_Å": {"H1": "H2 0.74"}, "bader_charges_e": {"H1": 0.0, "H2": 0.0}}, {"state": "the surface without its Ru atom", "formula": "Ru₇₅", "work_function_eV": 5.07, "dipole_e_Å": 0.0}, {"state": "Ru(hfac)₃", "formula": "RuC₁₅H₃O₆F₁₈", "bonded_neighbours_Å": {"Ru1": "O14 1.98, O2 1.98, O42 1.99, O28 1.99, O16 2.00, O30 2.00"}, "bader_charges_e": {"Ru1": 1.75, "O2": -1.11, "O14": -1.11, "O16": -1.11, "O28": -1.11, "O30": -1.11, "O42": -1.11}, "moments_muB": {"molecule": 1.0, "Ru1": 0.78}, "homo_lumo_gap_eV": {"r²SCAN+rVV10": 0.83}, "positions_Å": "Ru1 11.24 10.37 11.61; O2 11.10 10.70 9.66; C3 11.99 10.31 8.84; C4 11.63 10.66 7.39; F5 10.49 10.05 7.05; F6 11.47 11.97 7.26; F7 12.58 10.27 6.53; C8 13.18 9.64 9.12; C9 13.59 9.27 10.39; C10 14.93 8.55 10.58; F11 15.57 8.36 9.42; F12 14.75 7.36 11.15; F13 15.73 9.28 11.37; O14 12.98 9.44 11.50; H15 13.83 9.40 8.29; O16 9.48 11.32 11.79; C17 8.39 10.82 11.41; C18 7.22 11.81 11.51; F19 6.98 12.10 12.80; F20 7.51 12.95 10.88; F21 6.09 11.31 10.99; C22 8.14 9.51 10.98; C23 9.11 8.52 11.00; C24 8.73 7.09 10.61; F25 7.44 6.98 10.25; F26 9.49 6.68 9.59; F27 8.93 6.26 11.64; O28 10.34 8.62 11.32; H29 7.14 9.25 10.69; O30 11.31 10.05 13.59; C31 12.11 10.66 14.35; C32 12.07 10.13 15.79; F33 13.02 10.69 16.55; F34 12.26 8.81 15.80; F35 10.88 10.39 16.34; C36 12.93 11.75 14.04; C37 12.90 12.39 12.81; C38 13.76 13.64 12.59; F39 14.49 13.95 13.66; F40 12.98 14.69 12.30; F41 14.59 13.44 11.56; O42 12.23 12.08 11.77; H43 13.55 12.16 14.82"}]}, "notes_on_the_results": {"doubts": ["In the surface with 3 hfac on its Ru atom the ligands come within 2.8 Å of their periodic images, so its energy is that of a crowded layer.", "The program warned of the electronic state or energy of the surface with 3 hfac on its Ru atom (unconfirmed state)."]}, "run_times": ["r²SCAN+rVV10 relaxation in our DFT code, with the learned potential PET-MAD choosing the steps, 10 runs (76 to 118 atoms): 628 to 2,850 s each on 32 vCPUs (AMD EPYC, AMD EPYC 9755).", "r²SCAN+rVV10 single point in our DFT code, with a search for lower electronic states, 10 runs (76 to 118 atoms): 625 to 4,620 s each on 32 vCPUs (AMD EPYC, AMD EPYC 9755).", "rev-vdW-DF2 single point in our DFT code, with a search for lower electronic states, 3 runs (76 to 118 atoms): 270 to 811 s each on 32 vCPUs (AMD EPYC, AMD EPYC 9755).", "RPBE single point in our DFT code, with a search for lower electronic states, 3 runs (76 to 118 atoms): 282 to 724 s each on 32 vCPUs (AMD EPYC, AMD EPYC 9755).", "search for low forms with the learned potential PET-MAD and D3(BJ), 4 runs (75 to 118 atoms): 1,035 to 7,174 s each on 16 vCPUs (AMD EPYC).", "anneals by molecular dynamics, and relaxations with a learned potential, and not DFT, 3 runs (75 to 118 atoms): 57 to 162 s each on one shared H100.", "search for a molecule's low forms with the learned potential OrbMol-v2, 3 runs (2 to 43 atoms): 16 to 893 s each on 8 vCPUs (AMD EPYC, Intel Xeon).", "r²SCAN+rVV10 relaxation of a molecule in our DFT code, with the learned potential OrbMol-v2 choosing the steps, 4 runs (2 to 43 atoms): 10 to 3,595 s each on 16 vCPUs (AMD EPYC).", "r²SCAN+rVV10 single point of a molecule in our DFT code, with a search for lower electronic states, 2 runs (15 to 43 atoms): 29 to 241 s each on 16 vCPUs (AMD EPYC).", "rev-vdW-DF2 single point of a molecule in our DFT code, with a search for lower electronic states, 2 runs (15 to 43 atoms): 20 to 142 s each on 16 vCPUs (AMD EPYC).", "RPBE single point of a molecule in our DFT code, with a search for lower electronic states, 2 runs (15 to 43 atoms): 13 to 73 s each on 16 vCPUs (AMD EPYC).", "r²SCAN+rVV10 single point of a molecule in our DFT code, with a search for lower electronic states (2 atoms): 37 s on 8 vCPUs (AMD EPYC).", "rev-vdW-DF2 single point of a molecule in our DFT code, with a search for lower electronic states (2 atoms): 16 s on 8 vCPUs (AMD EPYC).", "RPBE single point of a molecule in our DFT code, with a search for lower electronic states (2 atoms): 8 s on 8 vCPUs (AMD EPYC).", "r²SCAN+rVV10 relaxation in our DFT code, with the learned potential PET-MAD choosing the steps (75 atoms): 186 s on 16 vCPUs (AMD EPYC).", "r²SCAN+rVV10 single point in our DFT code, with a search for lower electronic states (75 atoms): 2,138 s on 16 vCPUs (AMD EPYC).", "rev-vdW-DF2 single point in our DFT code, with a search for lower electronic states (75 atoms): 595 s on 16 vCPUs (AMD EPYC).", "RPBE single point in our DFT code, with a search for lower electronic states (75 atoms): 503 s on 16 vCPUs (AMD EPYC).", "r²SCAN+rVV10 single point of the bulk crystal in our DFT code, with a search for lower electronic states (2 atoms): 7 s on 16 vCPUs (AMD EPYC).", "rev-vdW-DF2 single point of the bulk crystal in our DFT code, with a search for lower electronic states (2 atoms): 6 s on 16 vCPUs (AMD EPYC).", "RPBE single point of the bulk crystal in our DFT code, with a search for lower electronic states (2 atoms): 5 s on 16 vCPUs (AMD EPYC)."]}